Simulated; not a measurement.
{"material": "AlN with Mg on 25% of the cation sites and Hf on 25% of the cation sites, with the dopants in quasi-random arrangement 3, stress-free", "series": ["AlN with 12 Mg on cation sites and 12 Hf on cation sites, in a cell of 48 formula units, stress-free: the dopants' arrangement changes", "AlN with n Mg on cation sites and n Hf on cation sites, in a cell of 48 formula units, with the dopants in quasi-random arrangement 3, stress-free: the number n changes"], "method": "Plane-wave PAW DFT in our DFT code, with static nuclei, in a neutral periodic cell of 48 formula units, Al24Mg12Hf12N48. Structures were searched with the learned potential PET-MAD, which also proposed the steps, and relaxed on r²SCAN+rVV10's forces at the k-point (¼, ¼, ¼). Values in r²SCAN, PBEsol and LDA are each relaxed again in that functional, on its own lattice, and HSE06's are single points on the r²SCAN+rVV10 structures. Energies, gaps and charges are taken on four k-points that include Γ, after a search for lower electronic states, which also tries spin in the main method, and in the others if the gap is narrow. A gap is between the last filled and the first empty level there, a defect's included. The smooth cutoff is centred at 570 eV, or 510 eV in HSE06. The cell's size and c/a are free, and it keeps its hexagonal or cubic shape. The cations are in one fixed quasi-random arrangement. Coordinations are Hoppe's effective ones, with their weighted bond lengths. The layered structure is the wurtzite's own cell, relaxed with each column's mean buckling held at zero, so it needn't be a minimum. Rock salt and zinc blende have a quasi-random arrangement of their own. Two cells' levels are lined up by the mean electrostatic potential at their N atoms. There is no vibrational, surface or interface energy.", "known_errors": ["The checks against measurements give mean differences, for r²SCAN+rVV10 unless another method is named. Our marks were set beforehand. A value's is in brackets, and changes between compositions or stresses have to be within 50% of their size, with 80% going the right way.", "The lattice constant a, against AlScN and GaScN films: 0.8% off on 13 values (mark 1%); the changes are 31% off; 9 of 9 go the right way. This met our marks.", "The ratio c/a, against AlScN, AlBN, GaScN and ZnMgO films: 0.9% off on 20 values (mark 1.5%); the changes are 33% off; 12 of 12 go the right way. This met our marks.", "The HSE06 gap, against AlScN, AlBN, AlYN and ZnMgO films: 12% off on 13 values (mark 10%); the changes are 39% off; 7 of 8 go the right way. This missed our marks.", "The dopant's share past which rock salt is lower than wurtzite, against where it first appears in films: 33% off on 4 values (mark 25%). This missed our marks. It's 49% against 35 to 40% in AlScN, 37% against 58% in ZnMgO, and 19% against 30% in AlCrN.", "Other dopants weren't checked, nor the effects of vacancies or strain.", "VASP's r²SCAN+rVV10 differs by 1% on 7 energies (of 339 meV per formula unit on average).", "In undoped crystals, on 33 energies (of 350 meV per formula unit on average), the differences from the RPA are 3% for r²SCAN+rVV10, 5% for r²SCAN, 9% for PBEsol, 6% for LDA and 4% for HSE06.", "A doped cell's stress-free phases are searched twice, the second time harder. So a lower form may remain.", "Another quasi-random arrangement of the dopants changed 36 energies between phases by 5% on average, and 27 meV per formula unit at most."], "energy_over_the_wurtzite_phase_meV_per_formula_unit": {"layered hexagonal (held flat)": {"r²SCAN+rVV10": 36.2, "r²SCAN": 46.1, "PBEsol": 13.2, "LDA": 5.1, "HSE06": 37.5, "methods_agree_on_the_sign": "yes"}, "rock salt": {"r²SCAN+rVV10": 38.1, "r²SCAN": 83.7, "PBEsol": -17.6, "LDA": -36.9, "HSE06": 52.1, "methods_agree_on_the_sign": "no"}, "zinc blende": {"r²SCAN+rVV10": 152.7, "r²SCAN": 150.4, "PBEsol": 144.3, "LDA": 149.6, "HSE06": 159.2, "methods_agree_on_the_sign": "yes"}}, "lowest_of_these": {"r²SCAN+rVV10": "wurtzite", "r²SCAN": "wurtzite", "PBEsol": "rock salt", "LDA": "rock salt", "HSE06": "wurtzite"}, "changes": {"from": "AlN with Mg on 25% of the cation sites and Hf on 25% of the cation sites, stress-free", "the wurtzite phase's own energy, in meV per formula unit": {"r²SCAN+rVV10": -1.6, "r²SCAN": -1.5, "PBEsol": -3.1, "LDA": -2.8, "HSE06": -0.9, "methods_agree_on_the_sign": "too close to tell"}, "the layered hexagonal (held flat) phase's energy over the wurtzite phase's, in meV per formula unit": {"r²SCAN+rVV10": 7.0, "r²SCAN": 7.0, "PBEsol": 7.8, "LDA": 7.6, "HSE06": 6.6, "methods_agree_on_the_sign": "yes"}, "the rock salt phase's energy over the wurtzite phase's, in meV per formula unit": {"r²SCAN+rVV10": 26.0, "r²SCAN": 25.7, "PBEsol": 25.7, "LDA": 25.9, "HSE06": 26.4, "methods_agree_on_the_sign": "yes"}, "the zinc blende phase's energy over the wurtzite phase's, in meV per formula unit": {"r²SCAN+rVV10": 59.2, "r²SCAN": 58.9, "PBEsol": 56.7, "LDA": 57.9, "HSE06": 59.6, "methods_agree_on_the_sign": "yes"}, "the wurtzite phase's gap, in eV": {"r²SCAN+rVV10": 0.01, "r²SCAN": 0.03, "PBEsol": 0.03, "LDA": 0.03, "HSE06": 0.02, "methods_agree_on_the_sign": "too close to tell"}, "the wurtzite phase's last filled and first empty levels, in eV": {"HSE06": [0.07, 0.09]}}, "phases": {"wurtzite": {"search": "PET-MAD relaxed 51 starts, of which 51 kept this phase, and r²SCAN+rVV10 refined 2.", "r²SCAN+rVV10": {"a_A": 3.314, "c_A": 5.014, "c_over_a": 1.513, "mean_u": 0.3988, "least_and_most_buckling_of_a_column_A": [0.34, 0.63], "volume_per_cation_site_A3": 23.84, "by_element": {"Al": {"coordination": 3.9, "bond_A": 1.907, "bader_charge_e": 2.49}, "Mg": {"coordination": 3.9, "bond_A": 2.079, "bader_charge_e": 1.7}, "Hf": {"coordination": 4.0, "bond_A": 2.049, "bader_charge_e": 2.32}, "N": {"coordination": 3.8, "bond_A": 1.97, "bader_charge_e": -2.25}}}, "r²SCAN": {"a_A": 3.317, "c_A": 5.036}, "PBEsol": {"a_A": 3.325, "c_A": 4.994}, "LDA": {"a_A": 3.3, "c_A": 4.937}, "gap_eV": {"r²SCAN+rVV10": 2.35, "r²SCAN": 2.39, "PBEsol": 1.97, "LDA": 1.91, "HSE06": 3.1}}, "layered hexagonal (held flat)": {"r²SCAN+rVV10": {"a_A": 3.475, "c_A": 4.342, "c_over_a": 1.25, "mean_u": 0.5, "least_and_most_buckling_of_a_column_A": [0.0, 0.0], "volume_per_cation_site_A3": 22.7, "by_element": {"Al": {"coordination": 4.4, "bond_A": 1.972, "bader_charge_e": 2.51}, "Mg": {"coordination": 4.7, "bond_A": 2.12, "bader_charge_e": 1.71}, "Hf": {"coordination": 4.7, "bond_A": 2.09, "bader_charge_e": 2.33}, "N": {"coordination": 4.5, "bond_A": 2.033, "bader_charge_e": -2.26}}}, "r²SCAN": {"a_A": 3.48, "c_A": 4.35}, "PBEsol": {"a_A": 3.484, "c_A": 4.334}, "LDA": {"a_A": 3.455, "c_A": 4.294}, "gap_eV": {"r²SCAN+rVV10": 1.43, "r²SCAN": 1.47, "PBEsol": 1.1, "LDA": 1.02, "HSE06": 2.13}, "last_filled_and_first_empty_levels'_shifts_from_the_wurtzite_phase_eV": {"HSE06": [0.29, -0.68]}}, "rock salt": {"search": "PET-MAD relaxed 51 starts, of which 51 kept this phase, and r²SCAN+rVV10 refined 2.", "r²SCAN+rVV10": {"a_A": 4.274, "volume_per_cation_site_A3": 19.52, "by_element": {"Al": {"coordination": 5.6, "bond_A": 2.071, "bader_charge_e": 2.52}, "Mg": {"coordination": 5.8, "bond_A": 2.179, "bader_charge_e": 1.71}, "Hf": {"coordination": 5.8, "bond_A": 2.154, "bader_charge_e": 2.38}, "N": {"coordination": 5.7, "bond_A": 2.118, "bader_charge_e": -2.28}}}, "r²SCAN": {"a_A": 4.281}, "PBEsol": {"a_A": 4.277}, "LDA": {"a_A": 4.24}, "gap_eV": {"r²SCAN+rVV10": 1.03, "r²SCAN": 1.07, "PBEsol": 0.61, "LDA": 0.53, "HSE06": 1.68}, "last_filled_and_first_empty_levels'_shifts_from_the_wurtzite_phase_eV": {"HSE06": [-0.07, -1.49]}}, "zinc blende": {"search": "PET-MAD relaxed 51 starts, of which 51 kept this phase, and r²SCAN+rVV10 refined 2.", "r²SCAN+rVV10": {"a_A": 4.593, "volume_per_cation_site_A3": 24.22, "by_element": {"Al": {"coordination": 3.9, "bond_A": 1.907, "bader_charge_e": 2.48}, "Mg": {"coordination": 3.9, "bond_A": 2.076, "bader_charge_e": 1.69}, "Hf": {"coordination": 3.9, "bond_A": 2.041, "bader_charge_e": 2.28}, "N": {"coordination": 3.7, "bond_A": 1.969, "bader_charge_e": -2.23}}}, "r²SCAN": {"a_A": 4.601}, "PBEsol": {"a_A": 4.599}, "LDA": {"a_A": 4.559}, "gap_eV": {"r²SCAN+rVV10": 0.86, "r²SCAN": 0.9, "PBEsol": 0.58, "LDA": 0.55, "HSE06": 1.46}, "last_filled_and_first_empty_levels'_shifts_from_the_wurtzite_phase_eV": {"HSE06": [0.25, -1.39]}}}, "r²SCAN+rVV10_structure_of_the_wurtzite_phase": {"cell_A": [[9.942, 0.0, 0.0], [0.0, 11.48, 0.0], [0.0, 0.0, 10.027]], "fractional_positions": {"Al": "0.9989 0.9964 0.0070; 0.1668 0.2410 0.0103; 0.1774 0.4050 0.2610; 0.9984 0.9988 0.5002; 0.1707 0.2473 0.4955; 0.1705 0.9162 0.7591; 0.3245 0.0043 0.0097; 0.3366 0.1697 0.2501; 0.5007 0.2487 0.5096; 0.3359 0.1579 0.7536; 0.4953 0.4144 0.7492; 0.3313 0.4943 0.0064; 0.5052 0.9307 0.2509; 0.3384 0.5004 0.5011; 0.3331 0.6688 0.7559; 0.4985 0.9283 0.7523; 0.8363 0.2349 0.0031; 0.6671 0.0051 0.5026; 0.8257 0.2416 0.5055; 0.6610 0.1636 0.7465; 0.8298 0.4049 0.7566; 0.8413 0.7668 0.9982; 0.8316 0.9324 0.2557; 0.6701 0.6787 0.7578", "Mg": "0.0027 0.1615 0.2572; 0.1616 0.7566 0.9809; 0.1609 0.9240 0.2434; 0.0028 0.4976 0.5053; 0.1632 0.7511 0.5097; 0.9938 0.6724 0.7496; 0.4936 0.4088 0.2570; 0.4985 0.7545 0.5147; 0.6764 0.9991 0.0000; 0.6634 0.1582 0.2558; 0.8356 0.7596 0.5002; 0.8288 0.9132 0.7439", "Hf": "0.0002 0.1604 0.7352; 0.1792 0.4107 0.7348; 0.0073 0.4920 0.9817; 0.0019 0.6668 0.2421; 0.4983 0.2418 0.9944; 0.3316 0.0019 0.4892; 0.4911 0.7631 0.9754; 0.3317 0.6661 0.2487; 0.8352 0.4069 0.2465; 0.6643 0.5022 0.9815; 0.6644 0.6796 0.2412; 0.6682 0.5014 0.5138", "N": "0.9871 0.9993 0.1908; 0.1787 0.2512 0.1979; 0.9993 0.1712 0.4755; 0.1817 0.4090 0.4575; 0.0136 0.9929 0.6911; 0.1840 0.2382 0.6880; 0.0034 0.1699 0.9457; 0.1867 0.4019 0.9405; 0.0169 0.4822 0.1931; 0.1689 0.7511 0.1927; 0.9981 0.6614 0.4392; 0.1575 0.9246 0.4492; 0.9935 0.4818 0.7268; 0.1793 0.7543 0.7216; 0.9832 0.6616 0.9691; 0.1672 0.9342 0.9480; 0.3443 0.0109 0.2011; 0.4926 0.2445 0.1908; 0.3370 0.1792 0.4431; 0.4987 0.4120 0.4664; 0.3337 0.0009 0.6965; 0.4931 0.2507 0.7071; 0.3193 0.1612 0.9418; 0.4877 0.4183 0.9407; 0.3227 0.4927 0.1930; 0.4939 0.7684 0.1859; 0.3363 0.6553 0.4487; 0.5088 0.9216 0.4416; 0.3487 0.5089 0.6934; 0.5001 0.7545 0.7322; 0.3340 0.6492 0.9492; 0.4824 0.9356 0.9398; 0.6667 0.9898 0.2021; 0.8320 0.2460 0.1877; 0.6607 0.1706 0.4636; 0.8283 0.4025 0.4513; 0.6508 0.0080 0.6929; 0.8178 0.2514 0.6959; 0.6773 0.1727 0.9353; 0.8308 0.4003 0.9501; 0.6666 0.5033 0.1878; 0.8337 0.7660 0.1935; 0.6607 0.6628 0.4393; 0.8320 0.9365 0.4474; 0.6654 0.4986 0.7276; 0.8192 0.7417 0.6978; 0.6764 0.6795 0.9559; 0.8491 0.9167 0.9449"}}, "run_times": ["one phase's search with PET-MAD, and its r²SCAN+rVV10 relaxations in our DFT code, 6 runs (96 atoms): 115 to 330 s each on 8 vCPUs (AMD EPYC, AMD EPYC 9755, Intel Xeon).", "one route's r²SCAN+rVV10 relaxations and elastic bands in our DFT code, with starts and steps from PET-MAD (96 atoms): 1,033 s on 8 vCPUs (Intel Xeon 6975P-C).", "r²SCAN+rVV10 single points in our DFT code, with a search for lower electronic states and Bader charges (96 atoms): 1,360 s on 8 vCPUs (AMD EPYC 9755).", "the phases, bands and saddle relaxed again in r²SCAN, in our DFT code, with steps from PET-MAD (96 atoms): 855 s on 8 vCPUs (AMD EPYC 9755).", "r²SCAN single points in our DFT code, with a search for lower electronic states (96 atoms): 493 s on 8 vCPUs (AMD EPYC 9755).", "the phases, bands and saddle relaxed again in PBEsol, in our DFT code, with steps from PET-MAD (96 atoms): 586 s on 8 vCPUs (AMD EPYC 9755).", "PBEsol single points in our DFT code, with a search for lower electronic states (96 atoms): 478 s on 8 vCPUs (AMD EPYC 9755).", "the phases, bands and saddle relaxed again in LDA, in our DFT code, with steps from PET-MAD (96 atoms): 820 s on 8 vCPUs (AMD EPYC 9755).", "LDA single points in our DFT code, with a search for lower electronic states (96 atoms): 353 s on 8 vCPUs (AMD EPYC 9755).", "HSE06 single points in our DFT code, with a search for lower electronic states (96 atoms): 123 s on one H100."]}